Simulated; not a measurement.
{"material": "LaSn3", "structure_type": "space group Pm-3m", "space_group": "Pm-3m (221)", "method": "Plane-wave PAW DFT, on a perfect, fully ordered crystal. r²SCAN, PBEsol and RPBE each relaxed it at 0 K within its space group, and searched its primitive cell for a lower electronic or magnetic state. Each keeps its own lattice. The main method is r²SCAN, whose lattice and moments any further method takes, with no such search. Spin–orbit coupling is left out unless it's named. The linearised Boltzmann equation was solved with harmonic phonons and their couplings from density-functional perturbation theory. It leaves out thermal expansion, anharmonicity, defects, and scattering by other electrons or by spins. A mean resistivity is that of the mean conductivity. A mean free path is the Fermi surface's ρλ over the resistivity, unless it's weighted by the current.", "lab_check": "This method missed its lab check. At room temperature the main method differed from the measured phonon-limited resistivities of 10 compounds by a factor of 1.6 on average (7 too low). Studies of one compound can differ by 70%. It differed from 16 less certain values, most of which include defects' resistance, by a factor of 1.9 on average (15 too low).", "conventional_cell_by_method": {"r²SCAN": {"a_A": 4.8009}, "PBEsol": {"a_A": 4.7338}, "RPBE": {"a_A": 4.8644}}, "primitive_cell_in_r²SCAN": {"vectors_A": [[4.8009, 0.0, 0.0], [0.0, 4.8009, 0.0], [0.0, 0.0, 4.8009]], "fractional_sites": [["La", 0.0, 0.0, 0.0], ["Sn", 0.0, 0.5, 0.5], ["Sn", 0.5, 0.0, 0.5], ["Sn", 0.5, 0.5, 0.0]]}, "doubts": ["Some of these results are doubtful; see the notes after them."], "by_method": {"r²SCAN": {"resistivity_uohm_cm": {"295 K": 26.8, "373 K": 33.7, "673 K": 59.1}, "at_295_K": {"mean_free_path_nm": 3.55, "current_weighted_mean_free_path_nm": 3.96}, "on_the_0_K_Fermi_surface": {"electron_phonon_coupling": 1.21, "transport_coupling": 1.27, "log_mean_phonon_meV": 7.55, "squared_plasma_energy_eV2": 52.1}}, "PBEsol": {"resistivity_uohm_cm": {"295 K": 19.2, "373 K": 24.2, "673 K": 42.7}, "at_295_K": {"mean_free_path_nm": 4.84, "current_weighted_mean_free_path_nm": 5.43}, "on_the_0_K_Fermi_surface": {"electron_phonon_coupling": 0.836, "transport_coupling": 0.837, "log_mean_phonon_meV": 9.1, "squared_plasma_energy_eV2": 50.2}}, "RPBE": {"resistivity_uohm_cm": {"295 K": 24.1, "373 K": 30.4, "673 K": 54.0}, "at_295_K": {"mean_free_path_nm": 4.13, "current_weighted_mean_free_path_nm": 4.6}, "on_the_0_K_Fermi_surface": {"electron_phonon_coupling": 0.929, "transport_coupling": 0.939, "log_mean_phonon_meV": 8.05, "squared_plasma_energy_eV2": 45.2}}}, "no_result_at_295_K": {"r²SCAN with spin–orbit coupling": "Its harmonic phonons have imaginary modes, of up to 2.4i meV, beside which the resistivity has no converged value. With any such modes left out, the bulk's mean came to 32.6 µΩ cm at 295 K, which may be far off."}, "no_result_at_373_K": {"r²SCAN with spin–orbit coupling": "Its harmonic phonons have imaginary modes, of up to 2.2i meV, beside which the resistivity has no converged value. With any such modes left out, the bulk's mean came to 40.4 µΩ cm at 373 K, which may be far off."}, "no_result_at_673_K": {"r²SCAN with spin–orbit coupling": "Its harmonic phonons have imaginary modes, of up to 0.95i meV, beside which the resistivity has no converged value. With any such modes left out, the bulk's mean came to 69.3 µΩ cm at 673 K, which may be far off."}, "mean_resistivity_at_295_K": {"range_across_methods_as_percent_of_their_mean": 33.0, "over_copper's_in_the_same_functional": {"r²SCAN": 16.2, "PBEsol": 11.8, "RPBE": 12.9}}, "convergence_in_r²SCAN_at_295_K": {"meshes": {"electrons": [12, 12, 12], "phonons": [3, 3, 3], "scattering": [12, 12, 12]}, "compared_with": "only a scattering mesh of half the divisions", "largest_change_of_the_resistivity_along_an_axis_percent": 0.6}, "notes_on_the_results": {"doubts": ["Its lattice has imaginary harmonic phonons at 295 K in r²SCAN with spin–orbit coupling, of up to 2.4i meV. Whether the real crystal keeps this structure wasn't calculated."]}, "run_times": ["r²SCAN relaxation of the crystal, with a search for lower electronic states, in the DFT code (4 atoms): 17 s on 32 vCPUs (AMD EPYC).", "PBEsol relaxation of the crystal, with a search for lower electronic states, in the DFT code (4 atoms): 16 s on 32 vCPUs (AMD EPYC).", "RPBE relaxation of the crystal, with a search for lower electronic states, in the DFT code (4 atoms): 16 s on 32 vCPUs (AMD EPYC).", "r²SCAN phonons and phonon-limited resistivity, in the DFT code, 2 runs (4 atoms): 247 to 372 s each on 32 vCPUs (AMD EPYC, Intel Xeon).", "PBEsol phonons and phonon-limited resistivity, in the DFT code, 2 runs (4 atoms): 122 to 274 s each on 32 vCPUs (AMD EPYC, Intel Xeon).", "RPBE phonons and phonon-limited resistivity, in the DFT code, 2 runs (4 atoms): 186 to 196 s each on 32 vCPUs (AMD EPYC, Intel Xeon).", "r²SCAN with spin–orbit coupling phonons and phonon-limited resistivity, in the DFT code, 2 runs (4 atoms): 1,895 to 2,354 s each on 32 vCPUs (Intel Xeon)."]}